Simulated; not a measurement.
{"series": "Capture at the levels of F_O–v_Hf in monoclinic HfO₂", "what_changes": "the charge", "about": "These values are gathered from the members' own records, and the series may have further members that aren't given here. A pair of members is compared in the methods that have both. The methods disagree on it if two put it in opposite orders, each by more than any stated margin, and it's otherwise too close to tell if one is within that margin. Signs are counted likewise. A percentage is null where the mean size is within the margin. Agreement between methods doesn't show that they're right.", "quantities": [{"quantity": "the level above the valence band, in eV", "methods_and_checks": ["DFT, in supercells of 120 to 224 sites, with the screened hybrid HSE06, r²SCAN with 1/ε∞ of exact exchange (DD-r²SCAN), the middle-range hybrid HISS and plain r²SCAN. Each has its own band edges and its own curves, along the line between the two charges' minima. A small v is a vacancy. HSE06's levels passed their lab check, missing 55 measured ones, mostly in Si, Ge and GaN, by 0.13 eV on average (10% of the gap), while HISS's and r²SCAN's failed it. HSE06's differences within a host missed by 0.14 eV, nearly their own mean size, its only three in oxides were about 0.4 eV too shallow, and no gate oxide or silicon nitride was checked."], "members": [{"member": "(+2/+1)", "note": "It lies on site 2 of O's 2 kinds (3 Hf at a mean 2.08 Å in the crystal). It's outside the gap in r²SCAN.", "HSE06": 0.56, "DD-r²SCAN": 1.01, "HISS": 1.02, "r²SCAN": -0.13}, {"member": "(0/-1)", "note": "It lies on site 2 of O's 2 kinds (3 Hf at a mean 2.08 Å in the crystal).", "HSE06": 1.8, "DD-r²SCAN": 2.2, "HISS": 2.31, "r²SCAN": 0.98}, {"member": "(-2/-3)", "note": "It lies on site 2 of O's 2 kinds (3 Hf at a mean 2.08 Å in the crystal). -2 is never the stable charge. Its own record has further notes.", "HSE06": 1.74, "DD-r²SCAN": 2.25, "HISS": 2.35, "r²SCAN": 0.99}], "agreement": {"margin": 0.03, "DD-r²SCAN against HSE06": {"on_each_member's_sign": {"disagree": 0}, "mean_difference": 0.453, "mean_absolute_difference_as_percent_of_the_mean_size": 33.2, "mean_absolute_difference_in_changes_between_members_as_percent_of_their_mean_size": 8.9}, "HISS against HSE06": {"on_each_member's_sign": {"disagree": 0}, "mean_difference": 0.527, "mean_absolute_difference_as_percent_of_the_mean_size": 38.5, "mean_absolute_difference_in_changes_between_members_as_percent_of_their_mean_size": 12.1}, "r²SCAN against HSE06": {"on_each_pair's_order": {"disagree": 0}, "mean_difference": -0.753, "mean_absolute_difference_as_percent_of_the_mean_size": 55.1, "mean_absolute_difference_in_changes_between_members_as_percent_of_their_mean_size": 10.5}}}, {"quantity": "the mean of the two charges' relaxation energies, in eV", "methods_and_checks": ["DFT, in supercells of 120 to 224 sites, with the screened hybrid HSE06, r²SCAN with 1/ε∞ of exact exchange (DD-r²SCAN), the middle-range hybrid HISS and plain r²SCAN. Each has its own band edges and its own curves, along the line between the two charges' minima. A small v is a vacancy. These missed their lab check: 20 in HSE06, mostly in GaN, were too large by 0.17 eV on average (53% of their mean), as an offset and not a factor, though changes within a host were good to 28%."], "members": [{"member": "(+2/+1)", "note": "It lies on site 2 of O's 2 kinds (3 Hf at a mean 2.08 Å in the crystal). HSE06's, DD-r²SCAN's and r²SCAN's rest on an extended curve.", "HSE06": 1.26, "HISS": 1.44, "r²SCAN": 0.93}, {"member": "(0/-1)", "note": "It lies on site 2 of O's 2 kinds (3 Hf at a mean 2.08 Å in the crystal). r²SCAN's rests on an extended curve.", "HSE06": 1.6, "DD-r²SCAN": 1.66, "HISS": 1.74, "r²SCAN": 1.4}, {"member": "(-2/-3)", "note": "It lies on site 2 of O's 2 kinds (3 Hf at a mean 2.08 Å in the crystal). -2 is never the stable charge. Its own record has further notes. r²SCAN's rests on an extended curve.", "HSE06": 1.47, "DD-r²SCAN": 1.56, "HISS": 1.66, "r²SCAN": 1.19}]}, {"quantity": "the classical barrier to capturing an electron, in eV, where the level is in the gap and the curves give one under 2.5", "methods_and_checks": ["DFT, in supercells of 120 to 224 sites, with the screened hybrid HSE06, r²SCAN with 1/ε∞ of exact exchange (DD-r²SCAN), the middle-range hybrid HISS and plain r²SCAN. Each has its own band edges and its own curves, along the line between the two charges' minima. A small v is a vacancy. These missed their lab check: half of 16 in HSE06 were 0.12 to 2.3 eV where the measured activation energy is under 0.09, so a high one doesn't show that the real capture is slow."], "members": [{"member": "(+2/+1)", "note": "It lies on site 2 of O's 2 kinds (3 Hf at a mean 2.08 Å in the crystal). HSE06's is over 2.5."}, {"member": "(0/-1)", "note": "It lies on site 2 of O's 2 kinds (3 Hf at a mean 2.08 Å in the crystal)."}, {"member": "(-2/-3)", "note": "It lies on site 2 of O's 2 kinds (3 Hf at a mean 2.08 Å in the crystal). -2 is never the stable charge. Its own record has further notes."}]}, {"quantity": "the classical barrier to capturing a hole, in eV, where the level is in the gap and the curves give one under 2.5", "methods_and_checks": ["DFT, in supercells of 120 to 224 sites, with the screened hybrid HSE06, r²SCAN with 1/ε∞ of exact exchange (DD-r²SCAN), the middle-range hybrid HISS and plain r²SCAN. Each has its own band edges and its own curves, along the line between the two charges' minima. A small v is a vacancy. These missed their lab check: half of 16 in HSE06 were 0.12 to 2.3 eV where the measured activation energy is under 0.09, so a high one doesn't show that the real capture is slow."], "members": [{"member": "(+2/+1)", "note": "It lies on site 2 of O's 2 kinds (3 Hf at a mean 2.08 Å in the crystal). HSE06's and DD-r²SCAN's rest on an extended curve.", "HSE06": 0.09, "DD-r²SCAN": 0.01, "HISS": 0.02}, {"member": "(0/-1)", "note": "It lies on site 2 of O's 2 kinds (3 Hf at a mean 2.08 Å in the crystal). HSE06's, DD-r²SCAN's, HISS's and r²SCAN's rest on an extended curve.", "HSE06": 0.01, "DD-r²SCAN": 0.06, "HISS": 0.05, "r²SCAN": 0.02}, {"member": "(-2/-3)", "note": "It lies on site 2 of O's 2 kinds (3 Hf at a mean 2.08 Å in the crystal). -2 is never the stable charge. Its own record has further notes. HSE06's, HISS's and r²SCAN's rest on an extended curve.", "HSE06": 0.03, "r²SCAN": 0.0}]}]}